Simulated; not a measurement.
{"step": "Ru(tmm)(CO)3* + O* → Ru(CO)3* + CH2C(CH2)CH2O*", "covered_by": "O*, 8 in the cell, or 5.0 a nm²", "abbreviations": {"tmm": "trimethylenemethane, C4H6"}, "face": "Ru(0001)", "about": "Part of a network of reactions for the thermal atomic layer deposition of Ru on itself. The slab was cut from the crystal at rev-vdW-DF2's lattice (a = 2.711, c = 4.276 Å), and is 6.4 Å thick, with its lowest 50% of atoms held. In rev-vdW-DF2's tests of this slab with Cl, CO and an adatom, a finer k-mesh than the energies' moved an energy of adsorption by up to 0.01 eV (0.5%), a wider cell (where the site was the same) by 0.01 eV (0.6%), and more held layers by 0.07 eV (3.3%), where the percentages are of those energies' mean size.", "method": "Plane-wave PAW DFT in our DFT code. rev-vdW-DF2 made the structures and vibrations, from starts that learned potentials proposed, and r²SCAN+rVV10, optB88-vdW and RPBE are single points on those structures. optB88-vdW is close kin to rev-vdW-DF2, so their agreement shows little. RPBE has no dispersion, so it binds large fragments too weakly, to the slab and to each other. A star marks what is adsorbed. Energies are electronic, with no zero-point energy unless they say so. PET-MAD ran with D3 dispersion. The slab is Ru100, with its lowest 50 atoms held, in a cell of 1.59 nm² by 25 Å, with a dipole correction. Its k-mesh is 2×2 shifted for structures and 3×3 shifted for energies, which are extrapolated from a Gaussian smearing of 0.2 eV. Each energy had a search for lower electronic states. rev-vdW-DF2's also tested for a magnet, and the other methods have spin only where it found one. In a bond or a structure the slab's atoms are marked (s) and the layer's (l), and z is from the slab's highest atom under the layer alone. Atoms count as bonded within 1.22 times the sum of their covalent radii plus 0.1 Å, and hollows of different stacking aren't told apart. Wavenumbers are with the slab held still, so by the reduced mass the stretch of a bond to one of its atoms is too low, by up to about half where that atom is much the lighter. The layer is held still too, so the stretch of a heavy atom's bond to one of its light atoms can be several times too low. The layer's copies are spectators, and whatever the equation names is added to them. Every structure has that same count, which stay whole on the slab but are arranged anew, and its energy is taken against the layer alone, as its own search arranged it, which needn't be the lowest way. What is added can squeeze the spectators into the rest of a small cell, which can cost more than on a wide face at this coverage. Only a metal atom that is added, bare or in a complex, may bond to spectators, and not if one of its ligands is their like. Any other bond to one counts as another species, and so as another step. Whether such a layer would form, or last at a process's temperature, isn't tested here. Each reactant and product is at its lowest found, in a cell of its own with the whole layer. But Ru(tmm)(CO)3* was sought by landing the free molecule, so a lower form may lie behind a barrier. A path may pass through such a form, and the values still count from the given one.", "the_layer_alone_in_rev-vdW-DF2": {"copies_by_their_bonds": {"O to 3 Ru": 8}}, "search": "The learned potential PET-MAD began 32 scans, and refined the lowest. DFT tried 1 of its lowest paths, and a lower one may exist. Moves between sites, of the spectators too, are taken to be faster than the step.", "known_errors": ["Against 15 barriers of small molecules on Ru, Rh, Ir and NiAl, derived from measurements (three are those of functionals that match molecular beams, one of them RPBE), the mean absolute error was 0.41 eV (46% of the mean size) in rev-vdW-DF2, 0.50 (55%) in r²SCAN+rVV10, 0.35 (39%) in optB88-vdW and 0.16 (18%) in RPBE. On average rev-vdW-DF2 put the 7 from the gas 0.56 eV (77%) too low, the 5 splittings on the surface 0.29 eV (31%) too low and the 3 recombinations 0.28 eV (22%) too high. In rev-vdW-DF2, 29 differences between them of over 0.2 eV (0.87 on average) were 58% off, and 86% had the right sign. So rev-vdW-DF2 missed our pass mark (0.2 eV and 25%, with differences under 50% off and 85% right in sign). RPBE met it. Trends between faces are barely tested. No measured case had a halogen, a precursor or a large ligand, or was on Mo or a silicide.", "In all 26 whole reactions that were checked against tabulated enthalpies (of metal halides, carbonyls and RuO₄), all four methods put the way from the gaseous precursor to the film too far uphill, by a mean 1.6 to 1.9 eV a molecule (47% to 57% of the mean size). Their spread doesn't show this error, and how it's shared among the steps is unknown.", "That check is of clean faces. Among spectators only two values were checked, water's binding among O on Ru and CO's barrier to burning among O on Rh (with 0.44 of a layer, against the measured 0.5), and the mean absolute error was 0.18 eV (20% of the mean size) in rev-vdW-DF2, 0.33 (37%) in r²SCAN+rVV10, 0.18 (21%) in optB88-vdW and 0.27 (30%) in RPBE. These are too few for a pass.", "A lower arrangement may exist. A fragment that is no step's reactant has seldom had such a start.", "Of 161 random states and tops on covered faces, a search twice as long from another seed found one lower by over 0.1 eV for 29 (18%), by 1.12 eV at most, and only a higher one for 25. It found one for 1 of the 2 that had none.", "In 14 random cases with no spin in the narrower cells, VASP's r²SCAN+rVV10 gave the saddles' heights over their two ends within 0.008 eV of this program's on average (1.0% of their mean size), and 0.04 eV at worst."], "outcome": "The top is a saddle that was converged on DFT's forces, with a negative curvature along its mode. DFT relaxations from its two sides gave the structures before and after it. Those could stop at 0.05 eV/Å, so either may be a shelf and no true minimum. It's the highest point of a path of several stages, not all of which DFT followed. The saddle's mode hardly changes the reacting Ru–C or C–O distance, so it's mainly another motion, such as a turn, a slide or an approach to the slab.", "top_above_the_reactants_eV": {"covered": {"rev-vdW-DF2": 1.36, "r²SCAN+rVV10": 1.37, "optB88-vdW": 1.43, "RPBE": 1.66, "range": "0.30 eV, 21% of their mean size (0.07 eV without RPBE)"}, "clean": {"rev-vdW-DF2": 1.81, "r²SCAN+rVV10": 1.98, "optB88-vdW": 1.85, "RPBE": 2.05}}, "rates": {"about": "By transition-state theory, at kT/h over the highest in free energy of the top and the two sides, with no tunnelling, diffusion or count of equivalent paths. Where two fragments meet, a constant is per site, and is to be multiplied by both coverages. The adsorbate's atoms vibrate harmonically on a rigid slab, with imaginary modes and those under 50 cm⁻¹ raised to that, which understates the entropy of what is loosely bound. They leave out the layer's own vibrations and the entropy of its arrangements. The products apart have no energy here, so no rise to them is counted.", "°C": [200, 300, 400], "forward": {"rev-vdW-DF2_zero_point_change_to_the_top_eV": -0.01, "rev-vdW-DF2_prefactor_over_the_top_at_300_°C_per_s": "1.6e+12", "log10_rate_constant_per_s": {"rev-vdW-DF2": [-2.3, 0.3, 2.0], "r²SCAN+rVV10": [-2.4, 0.2, 2.0], "optB88-vdW": [-3.0, -0.3, 1.5], "RPBE": [-5.5, -2.4, -0.2], "range": [3.2, 2.7, 2.2], "range_without_RPBE": [0.7, 0.6, 0.5]}}}, "in_rev-vdW-DF2": {"apart": {"Ru(tmm)(CO)3*": "Ru to 3 Ru; C to 3 Ru; C to 1 Ru (×2)", "O*": "O to 3 Ru"}, "along_the_path": {"before": {"eV_against_the_top_on_the_structures_mesh": -0.55, "parting_Ru1–C6_Å": 2.23, "forming_C2–O18_Å": 1.45, "bonded": "Ru to 3 Ru; C to 1 Ru; C to 3 Ru (×2); O to 1 Ru (×2); O to 3 Ru"}, "top": {"eV_against_the_top_on_the_structures_mesh": 0.0, "parting_Ru1–C6_Å": 2.35, "forming_C2–O18_Å": 1.45, "bonded": "Ru to 3 Ru; C to 1 Ru; C to 3 Ru (×3); O to 1 Ru (×2); O to 2 Ru"}, "after": {"eV_against_the_top_on_the_structures_mesh": -0.32, "parting_Ru1–C6_Å": 3.3, "forming_C2–O18_Å": 1.43, "bonded": "Ru to 3 Ru; C to 1 Ru (×3); C to 2 Ru; O to 1 Ru (×2); C to 3 Ru; O to 2 Ru"}}, "at_the_top": {"bonds_to_the_slab_Å": {"Ru1–Ru(s)": [2.72, 2.79, 2.82], "C5–Ru(s)": [2.33], "C9–Ru(s)": [2.32, 2.47, 2.5], "C14–Ru(s)": [2.17, 2.24, 2.5], "O15–Ru(s)": [2.18], "C16–Ru(s)": [2.13, 2.15, 2.32], "O17–Ru(s)": [2.16], "O18–Ru(s)": [2.06, 2.15]}, "own_bonds_Å": {"C2–C5": 1.51, "Ru1–C6": 2.35, "C5–C6": 1.4, "Ru1–H7": 1.99, "C5–C9": 1.47, "Ru1–C12": 1.9, "C12–O13": 1.16, "Ru1–C14": 1.91, "C14–O15": 1.24, "Ru1–C16": 1.98, "C16–O17": 1.25, "C2–O18": 1.45}, "bader_charge_e": -1.49, "bader_charges_e": {"Ru1": 0.61, "C2": 0.45, "C5": -0.08, "C6": -0.19, "C9": -0.26, "C12": 0.9, "O13": -1.09, "C14": 0.47, "O15": -1.05, "C16": 0.4, "O17": -1.04, "O18": -0.94}, "work_function_eV": {"the_layer_alone": 5.69, "with_it": 5.37}, "wavenumbers_cm-1": "106i 55 59 98 108 123 129 142 164 170 200 267 274 311 321 331 360 367 383 398 428 432 450 463 465 483 500 538 584 598 707 812 881 894 931 969 994 1038 1177 1241 1293 1306 1330 1394 1426 1438 1476 1975 2569 2735 2897 2956 2967 3062", "to_the_nearest_spectators_Å": ["H11–O(l) 2.53", "O18–O(l) 2.66", "H8–O(l) 2.73"], "structure_Å": "Ru1 0.00 0.00 2.28; C2 1.89 2.53 2.64; H3 1.79 1.90 3.54; H4 2.61 3.34 2.86; C5 0.54 3.08 2.25; C6 -0.57 2.27 2.55; H7 -0.45 1.56 3.43; H8 -1.59 2.64 2.45; C9 0.39 4.48 1.81; H10 1.30 5.09 2.05; H11 -0.49 4.99 2.24; C12 0.08 -0.85 3.97; O13 0.10 -1.45 4.96; C14 -1.58 -0.85 1.62; O15 -2.49 -1.57 2.05; C16 1.55 -0.99 1.53; O17 2.56 -1.54 2.00; O18 2.50 1.71 1.62; Ru(s) -1.29 0.51 -0.06; Ru(s) 0.17 -1.78 0.10; Ru(s) 1.57 0.58 0.04; Ru(s) 0.16 2.87 -0.04; Ru(s) -1.10 5.22 -0.05; Ru(s) 1.48 5.19 -0.10; Ru(s) -2.59 -1.83 -0.12; Ru(s) 2.96 -1.85 -0.10; Ru(s) 2.88 2.82 -0.07; O(l) -2.50 6.08 1.15; O(l) 4.28 3.61 1.11; O(l) -3.81 3.61 1.19"}}, "notes": ["Some of the clean face's values are from a cell of another width."], "doubts": ["Some of these results are doubtful; see the notes after them."], "notes_on_the_results": {"doubts": ["In rev-vdW-DF2 1 of 5 starts of Ru(tmm)(CO)3* on the clean face didn't stay as they were. The lowest of those became Ru(tmm)(CO)2* + CO*, 0.20 eV below the given state, which may be short-lived.", "The new bond has already formed in the minimum before this top. DFT didn't follow the way there, so the barrier may be too low."]}, "run_times": ["a search for a fragment's layers with the learned potential PET-MAD (137 atoms): 3,325 s on 16 vCPUs (AMD EPYC).", "anneals by molecular dynamics, and relaxations with a learned potential, and not DFT (108 atoms): 91 s on one shared H100.", "relaxations with a learned potential, and not DFT (108 atoms): 1 s on one shared H100.", "rev-vdW-DF2 relaxation of a slab in our DFT code, 4 runs (108 atoms): 76 to 169 s each on 16 vCPUs (AMD EPYC).", "rev-vdW-DF2 single point on a slab in our DFT code, with a search for lower electronic states, 4 runs (108 to 126 atoms): 48 to 1,189 s each on 16 vCPUs (AMD EPYC).", "a search for a fragment's poses with the learned potential PET-MAD (117 atoms): 906 s on 16 vCPUs (AMD EPYC).", "a search for a step's saddles with the learned potential PET-MAD, 2 runs (118 to 126 atoms): 2,629 to 4,694 s each on 16 vCPUs (AMD EPYC).", "a search for a fragment's poses among spectators with the learned potential PET-MAD (125 atoms): 1,151 s on 16 vCPUs (AMD EPYC).", "rev-vdW-DF2 search for a saddle and its ends in our DFT code, with the learned potential PET-MAD choosing the steps (126 atoms): 3,064 s on 16 vCPUs (AMD EPYC).", "r²SCAN+rVV10 single point on a slab in our DFT code, with a search for lower electronic states, 2 runs (108 to 126 atoms): 403 to 630 s each on 16 vCPUs (AMD EPYC).", "optB88-vdW single point on a slab in our DFT code, with a search for lower electronic states, 2 runs (108 to 126 atoms): 111 to 184 s each on 16 vCPUs (AMD EPYC).", "RPBE single point on a slab in our DFT code, with a search for lower electronic states, 2 runs (108 to 126 atoms): 74 to 107 s each on 16 vCPUs (AMD EPYC).", "rev-vdW-DF2 force constants of an adsorbate by finite differences in our DFT code, 3 runs (126 atoms): 1,510 to 1,821 s each on 16 vCPUs (AMD EPYC)."]}